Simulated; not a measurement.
{"formula": "CaHg4F12", "space_group": "I4/mmm", "property": "plasma frequency and Fermi velocity", "method": {"name": "r²SCAN", "program": "The DFT code and BoltzTraP2 26.3.1", "known_error": "In our tests on 28 metals, its plasma frequencies missed the measured ones by 13% in the median and were mostly too high, most of all in the magnets Fe and FeSn, at 1.7 and 2.6 times the measured."}, "notes": ["BoltzTraP2 interpolated the bands from 180 irreducible k-points. The sums over the Fermi surface are at 300 K, without spin–orbit coupling. The plasma frequency is Drude's, unscreened. All electrons are taken to have one mean free path λ, which isn't calculated. Correlations that make electrons heavier are left out."], "caution": "The crystal's structure or ground state is in some doubt; see the notes after the results.", "values": {"plasma_frequency_eV": 2.33, "rms_fermi_velocity_1e5_m_per_s": 3.38, "resistivity_times_mean_free_path_1e-16_ohm_m2": 32.3, "lowest_plasma_frequency_eV": 1.8, "highest_plasma_frequency_eV": 3.14, "resistivity_times_mean_free_path_along_best_axis_1e-16_ohm_m2": 20.3, "resistivity_times_mean_free_path_along_worst_axis_1e-16_ohm_m2": 45.9}, "structure": {"cell": {"a": 8.616, "c": 8.239}, "sites": [["Ca", "2a", 0, 0, 0], ["Hg", "8f", 0.25, 0.25, 0.25], ["F", "8h", 0.2964, 0.2964, 0], ["F", "16n", 0, 0.2222, 0.1734]], "relaxed_in": "r²SCAN", "starting_structure": "a calculated one from the Alexandria database"}, "ground_state": {"method": "r²SCAN", "program": "dft", "energy_above_hull_meV_per_atom": 63, "magnetic_order": "none"}, "notes_on_the_results": {"notes": ["The plasma frequency is 1.80 eV in the ab plane and 3.14 along c, with a root mean square of 2.33. On their own k-mesh, these sums have 0.33 states per eV and atom at the Fermi level.", "The resistivity times λ is 45.9 × 10⁻¹⁶ Ω m² in the ab plane and 20.3 along c, with a harmonic mean of 32.3.", "The remaining notes are on the crystal's structure and ground state.", "The ground state's Fermi level lies about 0.6 eV below a gap of about 1.8 eV, with 2 holes between them for every 17 atoms.", "By the formula's charges, there are holes on its Hg or its anions, which r²SCAN may spread too far. So the real crystal may have moments or a gap, as most other salts with such holes do in our calculations."]}, "run_times": {"this_property": ["r²SCAN single point with band energies, 5 runs (17 atoms, 192 k-points): from 12 s (bands at 36 k-points) to 41 s (bands at 320 k-points) on 16 vCPUs (Intel Xeon), summing to 2.0 min.", "BoltzTraP2, band interpolation and Boltzmann transport, 3 runs (17 atoms, 4 bands): from 2 s (36 irreducible k-points) to 3 s (180 irreducible k-points) on 4 vCPUs (AMD EPYC), summing to 7 s.", "Together these used 33 vCPU-minutes."]}}